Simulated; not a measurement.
{"step": "CH3CH(CH3)NCHCH3* → CH3CH(CH3)NCCH3* + H*", "face": "NiSi(010)", "about": "Part of a network of reactions for the thermal atomic layer deposition of NiSi on itself. The slab was cut from the crystal at rev-vdW-DF2's lattice (a = 5.156, b = 3.364, c = 5.600 Å), and is 6.7 Å thick, with its lowest 40% of atoms held and Ni and Si outermost. In rev-vdW-DF2 its surface energy is 16% above that of the lowest face that was tried, (111), at chemical potentials midway between those of the film's equilibria with its two neighbouring solids. In rev-vdW-DF2's tests of this slab with Cl, CO and an adatom, a finer k-mesh than the energies' moved an energy of adsorption by up to 0.01 eV (0.9%), a wider cell (where the site was the same) by 0.05 eV (3.9%), and more held layers by 0.03 eV (2.3%), where the percentages are of those energies' mean size. Large adsorbates in the wide cell also shift the top atoms sideways, by up to 0.5 Å, which those tests don't cover. ", "method": "Plane-wave PAW DFT in our DFT code. rev-vdW-DF2 made the structures and vibrations, from starts that learned potentials proposed, and r²SCAN+rVV10, optB88-vdW and RPBE are single points on those structures. optB88-vdW is close kin to rev-vdW-DF2, so their agreement shows little, and RPBE has no dispersion, so it binds large fragments too weakly. A star marks what is adsorbed. Each fragment is alone in its cell on a clean face, where a film that grows is crowded and rough. Energies are electronic, with no zero-point energy unless they say so. The slab is Ni40Si40, with its lowest 32 atoms held, in a cell of 1.16 nm² by 25 Å, with a dipole correction. Its k-mesh is 2×2 shifted for structures and 3×3 shifted for energies, which are extrapolated from a Gaussian smearing of 0.2 eV. Each energy had a search for lower electronic states. rev-vdW-DF2's also tested for a magnet, and the other methods have spin only where it found one. Wavenumbers are with the slab held still, so by the reduced mass the stretch of a bond to one of its atoms is too low, by up to about half where that atom is much the lighter. Reactants and products are each at their lowest found, and apart, from runs that aren't among those timed here. Free molecules and solids were relaxed in rev-vdW-DF2 too, in cells and meshes of their own, and each method has one cutoff for them and the slab. Atoms count as bonded within 1.22 times the sum of their covalent radii plus 0.1 Å, and hollows of different stacking aren't told apart.", "search": "The learned potential PET-MAD began 18 scans and 40 guesses with the bonds half made, and refined the lowest, which it also tried at 24 other places. Another learned potential climbed from 32 copies of the lowest tops. DFT tried 4 of the lowest paths, and a lower one may exist. Moves between sites and conformers are taken to be faster than the step. One calculator jumped between all these structures, which is the likely cause of any warning on its trajectory's energy.", "known_errors": ["Against 15 barriers of small molecules on Ru, Rh, Ir and NiAl, derived from measurements (three are those of functionals that match molecular beams, one of them RPBE), the mean absolute error was 0.41 eV (46% of the mean size) in rev-vdW-DF2, 0.50 (55%) in r²SCAN+rVV10, 0.35 (39%) in optB88-vdW and 0.16 (18%) in RPBE. On average rev-vdW-DF2 put the 7 from the gas 0.56 eV (77%) too low, the 5 splittings on the surface 0.29 eV (31%) too low and the 3 recombinations 0.28 eV (22%) too high. In rev-vdW-DF2, 29 differences between them of over 0.2 eV (0.87 on average) were 58% off, and 86% had the right sign. So rev-vdW-DF2 missed our pass mark (0.2 eV and 25%, with differences under 50% off and 85% right in sign). RPBE met it. Trends between faces are barely tested. No measured case had a halogen, a precursor or a large ligand, or was on Mo or a silicide.", "A random 162 steps were searched again on PET-MAD alone, about three times as hard and from another seed. In rev-vdW-DF2 its top was over 0.1 eV lower (about 14% of a typical barrier) in 24, and that much higher in 11. Only 10 of the lower ones were converged saddles that lead to the products, and those were at most 0.5 eV lower.", "As a test of the program alone, VASP made r²SCAN+rVV10 single points on the same structures for 1099 steps of smaller fragments without spin. Its barriers differed from our DFT code's by a mean 0.004 eV (0.6% of their mean size), and by at most 0.03."], "outcome": "The top is a saddle that was converged on DFT's forces, with a negative curvature along its mode. DFT relaxations from its two sides gave the structures before and after it. Those could stop at 0.05 eV/Å, so either may be a shelf and no true minimum.", "top_above_the_reactants_eV": {"rev-vdW-DF2": 0.74, "r²SCAN+rVV10": 0.76, "optB88-vdW": 0.75, "RPBE": 0.79, "range": "0.05 eV, 7% of their mean size (0.02 eV without RPBE)"}, "top_above_the_free_molecule_eV": {"rev-vdW-DF2": -1.46, "r²SCAN+rVV10": -1.81, "optB88-vdW": -1.48, "RPBE": -0.01, "range": "1.80 eV, 151% of their mean size (0.35 eV without RPBE)", "signs": "too near zero to tell"}, "reaction_energy_eV": {"rev-vdW-DF2": -0.01, "r²SCAN+rVV10": -0.09, "optB88-vdW": -0.04, "RPBE": -0.01, "range": "0.08 eV, of values near zero (0.08 eV without RPBE)", "signs": "too near zero to tell"}, "rates": {"about": "By transition-state theory, at kT/h over the highest in free energy of the top and the two sides, with no tunnelling, diffusion or count of equivalent paths. Where two fragments meet, a constant is per site, and is to be multiplied by both coverages. The adsorbate's atoms vibrate harmonically on a rigid slab, with imaginary modes and those under 50 cm⁻¹ raised to that, which understates the entropy of what is loosely bound.", "°C": [200, 300, 400], "forward": {"rev-vdW-DF2_zero_point_change_to_the_top_eV": -0.17, "rev-vdW-DF2_prefactor_over_the_top_at_300_°C_per_s": "1.1e+13", "log10_rate_constant_per_s": {"rev-vdW-DF2": [6.9, 8.1, 8.9], "r²SCAN+rVV10": [6.7, 7.9, 8.7], "optB88-vdW": [6.8, 7.9, 8.8], "RPBE": [6.4, 7.7, 8.5], "range": [0.5, 0.4, 0.4], "range_without_RPBE": [0.2, 0.2, 0.2]}}, "backward": {"rev-vdW-DF2_zero_point_change_to_the_top_eV": -0.06, "rev-vdW-DF2_prefactor_over_the_top_at_300_°C_per_s": "4.5e+12", "log10_rate_constant_per_s": {"rev-vdW-DF2": [5.2, 6.5, 7.5], "r²SCAN+rVV10": [4.2, 5.7, 6.8], "optB88-vdW": [4.8, 6.2, 7.2], "RPBE": [4.7, 6.1, 7.1], "range": [1.0, 0.8, 0.7], "range_without_RPBE": [1.0, 0.8, 0.7]}}, "from_the_gas": {"about": "Of an ideal gas that is trapped at every collision, and then either leaves or takes this step, on 15 sites a nm².", "collisions_per_site_and_s_at_10_Pa": [8800.0, 8000.0, 7300.0], "log10_chance_per_collision": {"rev-vdW-DF2": [0.0, 0.0, 0.0], "r²SCAN+rVV10": [0.0, 0.0, 0.0], "optB88-vdW": [0.0, 0.0, 0.0], "RPBE": [-4.9, -5.0, -5.0], "range": [4.9, 5.0, 5.0], "range_without_RPBE": [0.0, 0.0, 0.0]}}}, "in_rev-vdW-DF2": {"apart": {"CH3CH(CH3)NCHCH3*": "C to 1 Si; N to 1 Ni and 1 Si", "CH3CH(CH3)NCCH3*": "C to 1 Si; N to 1 Si", "H*": "H to 1 Si"}, "along_the_path": {"before": {"eV_against_the_top_on_the_structures_mesh": -0.53, "parting_C5–H6_Å": 1.11, "bonded": "C to 1 Si; N to 1 Si"}, "top": {"eV_against_the_top_on_the_structures_mesh": 0.0, "parting_C5–H6_Å": 1.82, "bonded": "C to 1 Si; H to 1 Ni; N to 1 Si"}, "after": {"eV_against_the_top_on_the_structures_mesh": -0.38, "parting_C5–H6_Å": 3.32, "bonded": "C to 1 Si; H to 2 Ni; N to 1 Si"}}, "at_the_top": {"bonds_to_the_slab_Å": {"C5–Si(s)": [1.9], "H6–Ni(s)": [1.56], "N7–Si(s)": [1.84]}, "own_bonds_Å": {"C1–C5": 1.5, "C5–N7": 1.34, "N7–C8": 1.5, "C8–C10": 1.52, "C8–C14": 1.53}, "bader_charge_e": -1.18, "bader_charges_e": {"C1": 0.02, "C5": -0.07, "N7": -1.39, "C8": 0.32, "C10": 0.01, "C14": 0.02}, "work_function_eV": {"clean": 5.01, "with_it": 4.03}, "d_band_centre_of_the_bonded_atoms_when_clean_eV": -1.77, "largest_move_of_a_slab_atom_Å": 0.23, "wavenumbers_cm-1": "229i 54 78 118 128 180 201 221 235 288 297 318 387 415 453 494 584 679 829 890 902 931 946 995 1083 1111 1136 1171 1295 1330 1334 1341 1347 1365 1408 1413 1420 1436 1441 1443 1510 2866 2914 2929 2956 2971 2992 2998 3006 3016 3023", "structure_Å": "C1 0.00 0.00 2.95; H2 -0.25 0.65 3.80; H3 0.86 -0.63 3.24; H4 -0.85 -0.67 2.76; C5 0.36 0.73 1.69; H6 -1.24 1.56 1.39; N7 1.25 1.73 1.68; C8 1.63 2.39 2.97; H9 1.65 1.58 3.72; C10 3.03 2.99 2.94; H11 3.79 2.27 2.62; H12 3.08 3.87 2.26; H13 3.29 3.35 3.95; C14 0.58 3.42 3.36; H15 -0.44 3.00 3.33; H16 0.61 4.28 2.67; H17 0.77 3.79 4.38; Si(s) -0.33 0.07 0.04; Ni(s) -1.95 1.66 0.00; Si(s) 1.81 2.39 0.05"}}, "notes": ["No barrier was sought between the gas and its adsorbed state."], "run_times": ["a search for a fragment's poses with the learned potential PET-MAD (97 atoms): 793 s on 16 vCPUs (AMD EPYC).", "a search for a step's saddles with the learned potential PET-MAD (97 atoms): 920 s on 16 vCPUs (Intel Xeon).", "rev-vdW-DF2 search for a saddle and its ends in our DFT code, with the learned potential PET-MAD choosing the steps, 2 runs (97 atoms): 463 to 1,901 s each on 16 vCPUs (AMD EPYC, Intel Xeon).", "rev-vdW-DF2 relaxation of a slab in our DFT code (80 atoms): 40 s on 16 vCPUs (Intel Xeon).", "rev-vdW-DF2 single point on a slab in our DFT code, with a search for lower electronic states, 3 runs (80 to 97 atoms): 38 to 545 s each on 16 vCPUs (AMD EPYC, Intel Xeon).", "r²SCAN+rVV10 single point on a slab in our DFT code, with a search for lower electronic states, 2 runs (80 to 97 atoms): 306 to 477 s each on 16 vCPUs (Intel Xeon).", "optB88-vdW single point on a slab in our DFT code, with a search for lower electronic states, 2 runs (80 to 97 atoms): 35 to 57 s each on 16 vCPUs (AMD EPYC).", "RPBE single point on a slab in our DFT code, with a search for lower electronic states, 2 runs (80 to 97 atoms): 28 to 38 s each on 16 vCPUs (AMD EPYC).", "searches for saddles and their ends with a learned potential, and not DFT (97 atoms): 31 s on one shared H100.", "rev-vdW-DF2 force constants of an adsorbate by finite differences in our DFT code, 3 runs (97 atoms): 583 to 973 s each on 16 vCPUs (AMD EPYC, Intel Xeon)."]}